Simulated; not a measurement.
{"formula": "BaCrSbO6", "space_group": "P312", "property": "effective masses", "method": {"name": "r²SCAN+U without spin–orbit coupling or phonons, as the bare bands' conductivity masses, averaged over each edge's carriers at 300 K", "program": "The DFT code and BoltzTraP2 26.3.1"}, "notes": ["A carrier's mass is the harmonic mean over directions.", "The distance to the next band is the least at one k-point, among the states within 0.1 eV of the edge.", "The masses are averaged over magnetic domains.", "The moments are held in their order, which a real crystal may have lost at 300 K. Another order, even of nearly the same energy, can halve or double a heavy mass.", "These masses can depend strongly on the U, and with the same U two codes differed by a quarter in one of our tests. Real carriers in such a crystal may hop as small polarons, which are left out.", "The remaining notes are on the crystal's structure and ground state.", "In our tests on oxides, the gap in r²SCAN with a U missed measured ones by 0.5 eV on average, and was about as often too wide as too narrow.", "r²SCAN+U can choose the wrong magnetic order, or give one to a crystal that really has none."], "caution": "Some of these results are doubtful; see the notes after them.", "structure": {"cell": {"a": 5.184, "c": 5.689}, "sites": [["Ba", "1a", 0, 0, 0], ["Cr", "1d", "1/3", "2/3", 0.5], ["Sb", "1f", "2/3", "1/3", 0.5], ["O", "6l", 0.0158, 0.4114, 0.306]], "relaxed_in": "r²SCAN+U (U = 1 eV on Cr)", "starting_structure": "a calculated one from the Alexandria database"}, "values": {"electron_mass_mₑ": 17, "electron_masses_by_direction_mₑ": {"in the ab plane": 20, "along c": 13}, "electron_density_of_states_mass_mₑ": 16, "effective_density_of_conduction_states_at_300_K_per_cm3": 1.6e+21, "distance_to_the_next_conduction_band_of_its_spin_eV": 0.0, "hole_mass_mₑ": 6.5, "hole_masses_by_direction_mₑ": {"in the ab plane": 6.2, "along c": 7.2}, "hole_density_of_states_mass_mₑ": 5.1, "effective_density_of_valence_states_at_300_K_per_cm3": 2.9e+20, "distance_to_the_next_valence_band_of_its_spin_eV": 0.49}, "ground_state": {"method": "r²SCAN+U", "program": "dft", "energy_above_hull_meV_per_atom": 173, "magnetic_order": "antiferromagnetic"}, "notes_on_the_results": {"notes": ["The gap of these bands, 1.02 eV, is well under HSE06's, 2.51, but HSE06 can overstate the gaps of such compounds, so either may be the nearer.", "The magnetic cell is twice as large as the crystal's primitive cell. That folds the bands, so the next band can be the same one, brought from another wavevector."], "on_the_method": {"known_error": "We have no test on magnets or on bands as narrow as its electrons' and holes', whose masses depend strongly on the functional and the U, and whose real carriers often hop as small polarons."}}, "run_times": {"this_property": ["r²SCAN+U single point with band energies, 5 runs (18 atoms, 256 k-points, spin-polarised): from 37 s (bands at 1 k-point) to 89 s (bands at 320 k-points) on 16 vCPUs (AMD EPYC), summing to 5.7 min.", "BoltzTraP2, band interpolation and Boltzmann transport (18 atoms, 6 bands, 241 irreducible k-points): 4 s on 4 vCPUs (AMD EPYC).", "Together these used 92 vCPU-minutes."]}}